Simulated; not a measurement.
{"material": "ScSb on Si(110)", "family": "metallic compounds on silicon and germanium", "design": {"semiconductor": "Si", "face": "(110)", "contact": "ScSb"}, "name": "ScSb on Si(110)", "semiconductor": "Si", "semiconductor_face": "(110)", "contact": "ScSb", "contact_structure": "relaxed from COD 1527139", "contact_space_group": "Fm-3m", "spin": "none, so any magnetic order is left out", "terminating_element": null, "segregated_element": null, "method": "Periodic cells of alternating semiconductor and contact, each with two interfaces and its own orientation of the contact, which takes the strain. The learned potential PET-MAD chose each cell's endings and arrangement. Our DFT code then relaxed all but the semiconductor's middle in r²SCAN (PAW, 480 eV). A barrier joins r²SCAN's Fermi level to the bulk's HSE06 band edges through the electrostatic potential in that middle, with spin–orbit coupling in the valence edge. It and the interface energy are means of the cell's two interfaces. The interface energy is against the bulk semiconductor and the strained contact, whose strain energy is the learned potential's, at the chemical potentials given, which are in the middle of any range that is left free, and against the pure element for any added atoms. That with no reservoir has each cell at the potentials that favour it least, of those that the two crystals allow. A relaxation has settled once its forces are under 0.12 eV/Å and the next step promises under 0.03 eV, or once they are under 0.35 eV/Å and two steps have gained under 0.03 eV.", "check_against_measurements": {"summary": "This method failed its comparison with measurements on such contacts. Against published barriers of 12 compound contacts on Si and Ge, half of them sputtered nitrides and most with one reading, it was 0.30 eV off (root mean square). The difference between two contacts was 0.36 eV off, which is worse than the 0.26 eV of predicting none, and had the right sign in only 7 of 18 pairs that differ by 0.2 eV or more. Three of the nitrides, including the worst miss, had an amorphous layer at the interface, which the calculation lacks, but it fails without them too. SiGe and interface energies are unchecked. So these values are this method's, and aren't known to be a real contact's.", "properties": {}}, "notes": ["every interface is clean and at 0 K; the search lets the outer 3 to 4 Å of each crystal mix, which for a reactive metal can take up most or all of the contact, as that may be only 11 Å thick", "the search is short and can miss the lowest arrangement, and the barriers have no image lowering or band bending", "the k-mesh is shifted to leave out the zone's centre, so states at a band's very edge aren't sampled; a negative barrier means that the Fermi level lies in the band, and its size is rough", "VASP supplied the band edges' small steps from the k-mesh to the true extrema, and the spin–orbit shift"], "caution": "Some of these results are doubtful; see the notes after them.", "electron_barrier_eV": 0.42, "hole_barrier_eV": 0.7, "hse06_band_gap_eV": 1.12, "interface_energy_J_per_m2": 1.13, "interface_energy_with_no_reservoir_J_per_m2": 1.38, "values_are": "means over the cells", "cells_without_a_result": 0, "barrier_standard_error_eV": 0.08, "barrier_standard_error_is": "from the 0.14 eV by which such a contact's cells usually scatter", "chemical_potentials_against_the_elements_eV": {"Si": 0.0, "Sc": -1.14, "Sb": -1.14}, "cells": [{"contact_face": "(110)", "contact_strains_percent": [6.8, 6.8], "area_angstrom2": 83.7, "formula": "Sb21Sc24Si112", "electron_barrier_eV": 0.41, "hole_barrier_eV": 0.71, "interface_energy_J_per_m2": 0.86, "rough_electron_barriers_at_the_semiconductors_upper_and_lower_faces_from_the_field_in_its_middle_eV": [0.55, 0.26], "k_mesh": [4, 4, 1], "largest_force_eV_per_angstrom": 0.089, "relaxation_settled": true, "thickest_mixed_layer_angstrom": 0.0, "contact_atoms": 45, "contact_atoms_over_3.6_angstrom_from_the_semiconductors": 30, "structure_from_the_learned_potential": {"lattice_angstrom": [[7.693, 0.0, 0.0], [0.0, 10.879, 0.0], [-3.38, -0.315, 41.732]], "species": ["Sc", "Sb", "Sc", "Sc", "Sb", "Sb", "Sc", "Sb", "Sb", "Sb", "Sc", "Sc", "Sc", "Sc", "Si", "Si", "Si", "Si", "Si", "Si", "Si", "Si", "Si", "Si", "Si", "Si", "Si", "Si", "Si", "Si", "Si", "Si", "Si", "Si", "Si", "Si", "Si", "Si", "Si", "Si", "Si", "Si", "Si", "Si", "Si", "Si", "Si", "Si", "Si", "Si", "Si", "Si", "Si", "Si", "Si", "Si", "Si", "Si", "Si", "Si", "Si", "Si", "Si", "Si", "Si", "Si", "Si", "Si", "Si", "Si", "Si", "Si", "Si", "Si", "Si", "Si", "Si", "Si", "Si", "Si", "Si", "Si", "Si", "Si", "Si", "Si", "Si", "Si", "Si", "Si", "Si", "Si", "Si", "Si", "Si", "Si", "Si", "Si", "Si", "Si", "Si", "Si", "Si", "Si", "Si", "Si", "Si", "Si", "Si", "Si", "Si", "Si", "Si", "Si", "Si", "Si", "Si", "Si", "Si", "Si", "Si", "Si", "Si", "Si", "Si", "Si", "Sc", "Sb", "Sc", "Sb", "Sb", "Sc", "Sc", "Sb", "Sc", "Sc", "Sc", "Sb", "Sb", "Sc", "Sc", "Sc", "Sb", "Sb", "Sb", "Sc", "Sc", "Sc", "Sb", "Sb", "Sb", "Sc", "Sc", "Sc", "Sb", "Sb", "Sb"], "cartesian_positions_angstrom": [[7.416, 4.887, -18.147], [7.618, 10.232, -18.088], [2.387, 1.214, -18.008], [4.977, 8.501, -17.939], [2.357, 6.84, -17.888], [4.982, 3.095, -17.621], [6.36, 0.859, -16.114], [6.567, 6.994, -15.958], [0.942, 2.753, -15.943], [3.726, 10.33, -15.89], [1.171, 8.838, -15.838], [1.654, 5.474, -15.495], [6.258, 4.174, -14.96], [3.63, 2.534, -14.952], [7.688, 10.766, -13.722], [3.831, 5.228, -13.628], [2.002, 7.012, -13.507], [5.803, 6.618, -13.476], [5.835, 1.521, -13.48], [1.773, 1.398, -13.41], [3.84, 0.172, -13.395], [0.16, 5.472, -13.223], [7.666, 9.539, -11.682], [5.759, 8.149, -11.652], [3.87, 9.559, -11.562], [3.841, 4.073, -11.564], [1.941, 8.223, -11.539], [5.819, 2.768, -11.494], [1.933, 2.698, -11.476], [0.067, 4.083, -11.394], [7.691, 10.851, -9.677], [5.763, 6.816, -9.668], [3.843, 5.45, -9.642], [3.879, 10.895, -9.613], [1.937, 6.833, -9.618], [5.8, 1.368, -9.604], [1.929, 1.325, -9.591], [0.01, 5.483, -9.544], [5.773, 8.159, -7.718], [7.696, 9.517, -7.724], [3.849, 4.084, -7.709], [1.925, 2.717, -7.686], [5.78, 2.732, -7.686], [1.936, 8.175, -7.69], [3.862, 9.524, -7.695], [0.009, 4.092, -7.655], [5.772, 6.804, -5.78], [5.774, 1.363, -5.769], [1.93, 6.806, -5.77], [1.927, 1.356, -5.767], [0.0, -0.004, -5.784], [0.005, 5.452, -5.749], [3.854, 0.003, -5.769], [3.849, 5.44, -5.776], [0.0, 9.519, -3.846], [0.0, 4.08, -3.846], [3.846, 9.519, -3.846], [3.846, 4.08, -3.846], [1.923, 2.72, -3.846], [1.923, 8.159, -3.846], [5.77, 2.72, -3.846], [5.77, 8.159, -3.846], [1.923, 1.36, -1.923], [1.923, 6.8, -1.923], [5.77, 1.36, -1.923], [5.77, 6.8, -1.923], [3.846, 5.44, -1.923], [3.846, 0.0, -1.923], [0.0, 5.44, -1.923], [0.0, 0.0, -1.923], [3.846, 4.08, 0.0], [3.846, 9.519, 0.0], [0.0, 4.08, 0.0], [0.0, 9.519, 0.0], [5.77, 8.159, 0.0], [5.77, 2.72, 0.0], [1.923, 8.159, 0.0], [1.923, 2.72, 0.0], [5.77, 6.8, 1.923], [5.77, 1.36, 1.923], [1.923, 6.8, 1.923], [1.923, 1.36, 1.923], [0.0, 0.0, 1.923], [0.0, 5.44, 1.923], [3.846, 0.0, 1.923], [3.846, 5.44, 1.923], [0.0, 9.519, 3.846], [0.0, 4.08, 3.846], [3.846, 9.519, 3.846], [3.846, 4.08, 3.846], [1.923, 2.72, 3.846], [1.923, 8.159, 3.846], [5.77, 2.72, 3.846], [5.77, 8.159, 3.846], [1.917, 1.358, 5.784], [1.921, 6.803, 5.77], [5.769, 1.351, 5.771], [5.765, 6.802, 5.767], [3.843, 5.433, 5.758], [3.84, 0.002, 5.78], [-0.003, 5.439, 5.764], [-0.003, -0.002, 5.781], [3.847, 4.017, 7.638], [5.75, 8.195, 7.67], [0.002, 4.061, 7.67], [1.912, 8.196, 7.674], [3.827, 9.555, 7.731], [-0.012, 9.545, 7.734], [5.784, 2.675, 7.724], [1.908, 2.682, 7.74], [3.816, 5.436, 9.477], [5.754, 6.766, 9.53], [0.028, 5.464, 9.548], [1.95, 6.813, 9.556], [5.764, 1.284, 9.667], [3.81, 10.87, 9.718], [0.019, 10.822, 9.744], [1.889, 1.386, 9.746], [3.666, 4.118, 11.363], [5.657, 2.86, 11.4], [7.629, 4.166, 11.475], [5.715, 8.041, 11.477], [2.095, 8.052, 11.538], [0.046, 9.267, 11.583], [3.859, 9.625, 11.73], [1.854, 2.666, 11.765], [5.47, 5.484, 12.76], [2.805, 6.642, 13.689], [2.924, 0.9, 13.864], [0.356, 10.218, 13.938], [5.488, 2.662, 13.977], [5.431, 8.67, 14.002], [0.731, 4.449, 14.031], [6.66, 6.362, 15.564], [1.549, 8.249, 15.853], [4.141, 4.552, 15.927], [6.708, 0.943, 15.951], [1.704, 2.676, 15.959], [4.084, 10.116, 16.005], [5.451, 8.184, 17.825], [0.343, 4.578, 17.84], [2.878, 0.993, 17.992], [0.308, 10.02, 17.863], [2.861, 6.409, 17.802], [5.467, 2.809, 17.864], [1.595, 8.228, 19.805], [4.158, 4.611, 19.814], [6.742, 0.946, 19.846], [4.169, 10.012, 19.843], [6.754, 6.365, 19.783], [1.565, 2.822, 19.934], [5.51, 8.172, 21.722], [0.272, 4.624, 21.94], [2.868, 0.983, 21.832], [0.357, 10.025, 21.849], [2.824, 6.416, 21.793], [5.46, 2.775, 21.822]]}, "structure_relaxed_in_r2scan": {"lattice_angstrom": [[7.693, 0.0, 0.0], [0.0, 10.879, 0.0], [-3.375, -0.352, 41.706]], "species": ["Sc", "Sb", "Sc", "Sc", "Sb", "Sb", "Sc", "Sb", "Sb", "Sb", "Sc", "Sc", "Sc", "Sc", "Si", "Si", "Si", "Si", "Si", "Si", "Si", "Si", "Si", "Si", "Si", "Si", "Si", "Si", "Si", "Si", "Si", "Si", "Si", "Si", "Si", "Si", "Si", "Si", "Si", "Si", "Si", "Si", "Si", "Si", "Si", "Si", "Si", "Si", "Si", "Si", "Si", "Si", "Si", "Si", "Si", "Si", "Si", "Si", "Si", "Si", "Si", "Si", "Si", "Si", "Si", "Si", "Si", "Si", "Si", "Si", "Si", "Si", "Si", "Si", "Si", "Si", "Si", "Si", "Si", "Si", "Si", "Si", "Si", "Si", "Si", "Si", "Si", "Si", "Si", "Si", "Si", "Si", "Si", "Si", "Si", "Si", "Si", "Si", "Si", "Si", "Si", "Si", "Si", "Si", "Si", "Si", "Si", "Si", "Si", "Si", "Si", "Si", "Si", "Si", "Si", "Si", "Si", "Si", "Si", "Si", "Si", "Si", "Si", "Si", "Si", "Si", "Sc", "Sb", "Sc", "Sb", "Sb", "Sc", "Sc", "Sb", "Sc", "Sc", "Sc", "Sb", "Sb", "Sc", "Sc", "Sc", "Sb", "Sb", "Sb", "Sc", "Sc", "Sc", "Sb", "Sb", "Sb", "Sc", "Sc", "Sc", "Sb", "Sb", "Sb"], "cartesian_positions_angstrom": [[7.405, 4.957, -18.127], [7.603, 10.283, -18.085], [2.371, 1.242, -17.997], [4.998, 8.573, -17.989], [2.379, 6.874, -17.899], [4.951, 3.124, -17.628], [6.328, 0.915, -16.144], [6.514, 7.038, -15.977], [0.913, 2.8, -15.978], [3.725, 10.329, -15.911], [1.163, 8.822, -15.91], [1.609, 5.497, -15.546], [6.232, 4.196, -15.024], [3.581, 2.563, -14.891], [7.663, 10.737, -13.735], [3.806, 5.243, -13.634], [1.983, 7.021, -13.523], [5.784, 6.62, -13.49], [5.814, 1.5, -13.483], [1.769, 1.333, -13.422], [3.832, 0.134, -13.399], [0.145, 5.471, -13.259], [7.65, 9.54, -11.678], [5.759, 8.132, -11.642], [3.866, 9.533, -11.564], [3.836, 4.071, -11.575], [1.92, 8.218, -11.538], [5.81, 2.765, -11.51], [1.936, 2.672, -11.504], [0.071, 4.073, -11.427], [7.686, 10.85, -9.682], [5.765, 6.794, -9.67], [3.838, 5.437, -9.647], [3.879, 10.883, -9.623], [1.933, 6.825, -9.623], [5.795, 1.369, -9.614], [1.93, 1.32, -9.601], [0.014, 5.461, -9.561], [5.773, 8.148, -7.726], [7.692, 9.514, -7.729], [3.846, 4.077, -7.713], [1.925, 2.705, -7.691], [5.78, 2.728, -7.69], [1.935, 8.17, -7.696], [3.863, 9.52, -7.702], [0.012, 4.086, -7.662], [5.771, 6.8, -5.783], [5.774, 1.362, -5.771], [1.93, 6.804, -5.773], [1.925, 1.354, -5.767], [-0.0, -0.008, -5.787], [0.006, 5.446, -5.754], [3.853, -0.001, -5.773], [3.849, 5.434, -5.78], [0.0, 9.519, -3.846], [0.0, 4.08, -3.846], [3.846, 9.519, -3.846], [3.846, 4.08, -3.846], [1.923, 2.72, -3.846], [1.923, 8.159, -3.846], [5.77, 2.72, -3.846], [5.77, 8.159, -3.846], [1.923, 1.36, -1.923], [1.923, 6.8, -1.923], [5.77, 1.36, -1.923], [5.77, 6.8, -1.923], [3.846, 5.44, -1.923], [3.846, 0.0, -1.923], [0.0, 5.44, -1.923], [0.0, 0.0, -1.923], [3.846, 4.08, 0.0], [3.846, 9.519, 0.0], [0.0, 4.08, 0.0], [0.0, 9.519, 0.0], [5.77, 8.159, 0.0], [5.77, 2.72, 0.0], [1.923, 8.159, 0.0], [1.923, 2.72, 0.0], [5.77, 6.8, 1.923], [5.77, 1.36, 1.923], [1.923, 6.8, 1.923], [1.923, 1.36, 1.923], [0.0, 0.0, 1.923], [0.0, 5.44, 1.923], [3.846, 0.0, 1.923], [3.846, 5.44, 1.923], [0.0, 9.519, 3.846], [0.0, 4.08, 3.846], [3.846, 9.519, 3.846], [3.846, 4.08, 3.846], [1.923, 2.72, 3.846], [1.923, 8.159, 3.846], [5.77, 2.72, 3.846], [5.77, 8.159, 3.846], [1.919, 1.358, 5.786], [1.924, 6.801, 5.775], [5.777, 1.356, 5.778], [5.766, 6.802, 5.77], [3.848, 5.429, 5.758], [3.848, 0.002, 5.785], [-0.002, 5.438, 5.77], [0.0, -0.005, 5.782], [3.854, 4.02, 7.639], [5.762, 8.186, 7.682], [0.006, 4.07, 7.687], [1.922, 8.194, 7.68], [3.84, 9.555, 7.74], [-0.001, 9.541, 7.734], [5.792, 2.678, 7.732], [1.912, 2.686, 7.739], [3.824, 5.411, 9.493], [5.754, 6.766, 9.551], [0.041, 5.464, 9.581], [1.967, 6.809, 9.564], [5.78, 1.29, 9.678], [3.827, 10.872, 9.722], [0.04, 10.825, 9.737], [1.909, 1.387, 9.734], [3.673, 4.135, 11.418], [5.667, 2.866, 11.417], [7.669, 4.127, 11.498], [5.699, 8.08, 11.485], [2.103, 8.061, 11.541], [0.052, 9.274, 11.572], [3.845, 9.658, 11.756], [1.896, 2.633, 11.774], [5.491, 5.469, 12.727], [2.842, 6.732, 13.742], [2.889, 0.894, 13.876], [0.321, 10.214, 13.957], [5.448, 2.627, 13.983], [5.429, 8.634, 14.048], [0.775, 4.592, 14.051], [6.657, 6.366, 15.608], [1.579, 8.309, 15.873], [4.163, 4.532, 15.918], [6.722, 0.988, 15.974], [1.682, 2.716, 15.927], [4.098, 10.136, 16.008], [5.413, 8.196, 17.843], [0.324, 4.58, 17.838], [2.843, 0.987, 17.967], [0.284, 10.035, 17.866], [2.858, 6.407, 17.777], [5.441, 2.805, 17.873], [1.576, 8.224, 19.786], [4.139, 4.613, 19.809], [6.724, 0.978, 19.851], [4.161, 10.029, 19.84], [6.74, 6.372, 19.771], [1.559, 2.83, 19.912], [5.496, 8.186, 21.7], [0.269, 4.627, 21.878], [2.861, 0.986, 21.808], [0.344, 10.034, 21.802], [2.822, 6.43, 21.752], [5.442, 2.786, 21.826]]}}, {"contact_face": "(100)", "contact_strains_percent": [3.4, -2.5], "area_angstrom2": 104.6, "formula": "Sb30Sc30Si130", "electron_barrier_eV": 0.39, "hole_barrier_eV": 0.73, "interface_energy_J_per_m2": 1.28, "k_mesh": [4, 2, 1], "largest_force_eV_per_angstrom": 0.056, "relaxation_settled": true, "thickest_mixed_layer_angstrom": 0.0, "contact_atoms": 60, "contact_atoms_over_3.6_angstrom_from_the_semiconductors": 36, "structure_from_the_learned_potential": {"lattice_angstrom": [[-7.693, 5.44, 0.0], [-3.846, -10.879, 0.0], [1.895, -3.646, 39.759]], "species": ["Sc", "Sb", "Sb", "Sb", "Sb", "Sc", "Sb", "Sc", "Sc", "Sc", "Sb", "Sc", "Sc", "Sc", "Sc", "Sb", "Sc", "Sc", "Sb", "Sc", "Sb", "Sb", "Sb", "Sb", "Si", "Si", "Si", "Si", "Si", "Si", "Si", "Si", "Si", "Si", "Si", "Si", "Si", "Si", "Si", "Si", "Si", "Si", "Si", "Si", "Si", "Si", "Si", "Si", "Si", "Si", "Si", "Si", "Si", "Si", "Si", "Si", "Si", "Si", "Si", "Si", "Si", "Si", "Si", "Si", "Si", "Si", "Si", "Si", "Si", "Si", "Si", "Si", "Si", "Si", "Si", "Si", "Si", "Si", "Si", "Si", "Si", "Si", "Si", "Si", "Si", "Si", "Si", "Si", "Si", "Si", "Si", "Si", "Si", "Si", "Si", "Si", "Si", "Si", "Si", "Si", "Si", "Si", "Si", "Si", "Si", "Si", "Si", "Si", "Si", "Si", "Si", "Si", "Si", "Si", "Si", "Si", "Si", "Si", "Si", "Si", "Si", "Si", "Si", "Si", "Si", "Si", "Si", "Si", "Si", "Si", "Si", "Si", "Si", "Si", "Si", "Si", "Si", "Si", "Si", "Si", "Si", "Si", "Si", "Si", "Si", "Si", "Si", "Si", "Si", "Si", "Si", "Si", "Si", "Si", "Sb", "Sb", "Sb", "Sb", "Sc", "Sb", "Sc", "Sc", "Sb", "Sc", "Sc", "Sc", "Sc", "Sb", "Sc", "Sc", "Sc", "Sb", "Sc", "Sb", "Sb", "Sb", "Sb", "Sc", "Sc", "Sc", "Sc", "Sc", "Sc", "Sc", "Sb", "Sb", "Sb", "Sb", "Sb", "Sb"], "cartesian_positions_angstrom": [[-2.925, -2.526, -17.082], [-7.778, 2.022, -16.964], [-7.812, -6.941, -16.969], [-9.699, -3.422, -16.958], [-3.881, -5.268, -16.947], [-4.967, -7.952, -16.982], [-5.779, -1.544, -16.913], [-6.897, 4.751, -16.955], [-8.652, -0.73, -16.969], [-4.92, 1.218, -16.896], [-2.084, 0.219, -16.868], [-6.728, -4.253, -16.864], [-9.53, -3.336, -14.105], [-7.805, 2.211, -14.073], [-7.704, -6.917, -14.09], [-2.962, -2.758, -14.124], [-3.928, -5.471, -14.066], [-5.705, -1.508, -13.992], [-4.951, -8.191, -14.001], [-2.35, 0.08, -13.915], [-10.781, -5.913, -13.885], [-8.585, -0.558, -13.861], [-5.041, 1.324, -13.77], [-6.645, -4.252, -13.729], [-3.785, -1.22, -11.655], [-1.931, -2.665, -11.607], [-7.558, 3.96, -11.573], [-5.811, -2.689, -11.542], [-3.777, -6.591, -11.52], [-5.615, 2.605, -11.47], [-7.823, -1.422, -11.487], [-5.696, -7.942, -11.472], [-9.73, -2.772, -11.467], [-7.71, -6.721, -11.463], [-1.905, 1.319, -9.725], [-7.664, 5.402, -9.661], [-1.904, -4.038, -9.653], [-7.707, 0.022, -9.635], [-3.83, -0.034, -9.615], [-5.767, -4.042, -9.607], [-5.743, 1.283, -9.566], [-3.827, -5.364, -9.561], [-9.634, -4.077, -9.564], [-7.7, -5.393, -9.565], [-5.743, -8.179, -7.759], [-7.716, -1.347, -7.703], [-5.753, 2.724, -7.697], [-1.908, -2.714, -7.7], [-7.684, 4.074, -7.706], [-3.847, -6.772, -7.679], [-5.777, -2.68, -7.69], [-3.827, -1.36, -7.68], [-9.638, -2.713, -7.66], [-7.664, -6.807, -7.69], [-5.773, -4.07, -5.776], [-5.765, 1.361, -5.772], [-1.921, -4.08, -5.774], [-5.759, -9.51, -5.795], [-9.61, -4.084, -5.757], [-3.836, 0.01, -5.766], [-7.685, -5.444, -5.766], [0.005, 0.002, -5.777], [-3.853, -5.43, -5.756], [-7.693, 0.006, -5.771], [-3.846, -1.36, -3.846], [-7.693, -6.8, -3.846], [-7.693, 4.08, -3.846], [-3.846, -6.8, -3.846], [-7.693, -1.36, -3.846], [-5.77, -8.159, -3.846], [-5.77, -2.72, -3.846], [-9.616, -2.72, -3.846], [-1.923, -2.72, -3.846], [-5.77, 2.72, -3.846], [-5.77, -9.519, -1.923], [-5.77, -4.08, -1.923], [-9.616, -4.08, -1.923], [-1.923, -4.08, -1.923], [-5.77, 1.36, -1.923], [-3.846, -5.44, -1.923], [-3.846, 0.0, -1.923], [-7.693, 0.0, -1.923], [0.0, 0.0, -1.923], [-7.693, -5.44, -1.923], [-3.846, -6.8, 0.0], [-3.846, -1.36, 0.0], [-7.693, -1.36, 0.0], [-7.693, 4.08, 0.0], [-7.693, -6.8, 0.0], [-1.923, -2.72, 0.0], [-5.77, -8.159, 0.0], [-5.77, 2.72, 0.0], [-9.616, -2.72, 0.0], [-5.77, -2.72, 0.0], [-1.923, -4.08, 1.923], [-5.77, -9.519, 1.923], [-5.77, 1.36, 1.923], [-9.616, -4.08, 1.923], [-5.77, -4.08, 1.923], [0.0, 0.0, 1.923], [-3.846, -5.44, 1.923], [-7.693, -5.44, 1.923], [-7.693, 0.0, 1.923], [-3.846, 0.0, 1.923], [-7.693, 4.08, 3.846], [-3.846, -6.8, 3.846], [-7.693, -6.8, 3.846], [-7.693, -1.36, 3.846], [-3.846, -1.36, 3.846], [-9.616, -2.72, 3.846], [-1.923, -2.72, 3.846], [-5.77, -2.72, 3.846], [-5.77, 2.72, 3.846], [-5.77, -8.159, 3.846], [-9.617, -4.09, 5.754], [-1.929, -4.085, 5.773], [-5.78, -4.075, 5.774], [-5.772, 1.356, 5.77], [-5.766, -9.515, 5.793], [-7.7, 0.001, 5.772], [-0.002, -0.003, 5.778], [-3.843, 0.005, 5.768], [-7.692, -5.449, 5.767], [-3.861, -5.435, 5.758], [-7.676, -6.819, 7.685], [-3.841, -1.37, 7.679], [-9.65, -2.724, 7.659], [-5.79, -2.69, 7.69], [-3.861, -6.784, 7.678], [-7.697, 4.063, 7.705], [-5.766, 2.714, 7.699], [-1.922, -2.725, 7.704], [-7.729, -1.358, 7.701], [-5.756, -8.192, 7.762], [-7.72, -5.41, 9.562], [-3.845, -5.382, 9.562], [-9.654, -4.095, 9.558], [-5.763, 1.27, 9.568], [-5.785, -4.063, 9.601], [-3.854, -0.051, 9.615], [-7.726, 0.01, 9.631], [-1.924, -4.054, 9.655], [-7.682, 5.384, 9.66], [-1.924, 1.299, 9.725], [-7.733, -6.746, 11.453], [-9.753, -2.793, 11.461], [-5.72, -7.964, 11.472], [-7.846, -1.447, 11.472], [-5.636, 2.577, 11.483], [-3.8, -6.611, 11.522], [-5.838, -2.715, 11.538], [-7.577, 3.939, 11.573], [-1.954, -2.677, 11.607], [-3.816, -1.242, 11.653], [-6.653, -4.264, 13.713], [-5.056, 1.313, 13.789], [-8.6, -0.572, 13.835], [-10.803, -5.927, 13.882], [-2.372, 0.056, 13.914], [-4.977, -8.218, 14.004], [-5.712, -1.516, 13.989], [-3.947, -5.502, 14.072], [-2.98, -2.792, 14.116], [-7.718, -6.929, 14.079], [-7.82, 2.197, 14.089], [-9.545, -3.355, 14.098], [-6.734, -4.262, 16.858], [-2.108, 0.216, 16.873], [-4.942, 1.212, 16.943], [-8.666, -0.761, 16.887], [-6.93, 4.726, 16.944], [-5.791, -1.552, 16.904], [-4.97, -7.961, 16.998], [-3.895, -5.278, 16.953], [-9.715, -3.454, 16.949], [-7.824, -6.949, 16.952], [-7.803, 1.999, 16.976], [-2.942, -2.53, 17.074], [-3.947, -5.238, 19.892], [-9.709, -3.434, 19.886], [-7.789, -7.024, 19.873], [-2.06, 0.226, 19.84], [-7.816, 2.02, 19.929], [-5.859, -1.595, 19.855], [-6.862, 4.742, 19.866], [-4.934, 1.142, 19.882], [-2.993, -2.507, 19.949], [-8.751, -0.713, 19.803], [-6.816, -4.314, 19.84], [-4.906, -7.953, 19.925]]}, "structure_relaxed_in_r2scan": {"lattice_angstrom": [[-7.693, 5.44, 0.0], [-3.846, -10.879, 0.0], [1.908, -3.648, 39.727]], "species": ["Sc", "Sb", "Sb", "Sb", "Sb", "Sc", "Sb", "Sc", "Sc", "Sc", "Sb", "Sc", "Sc", "Sc", "Sc", "Sb", "Sc", "Sc", "Sb", "Sc", "Sb", "Sb", "Sb", "Sb", "Si", "Si", "Si", "Si", "Si", "Si", "Si", "Si", "Si", "Si", "Si", "Si", "Si", "Si", "Si", "Si", "Si", "Si", "Si", "Si", "Si", "Si", "Si", "Si", "Si", "Si", "Si", "Si", "Si", "Si", "Si", "Si", "Si", "Si", "Si", "Si", "Si", "Si", "Si", "Si", "Si", "Si", "Si", "Si", "Si", "Si", "Si", "Si", "Si", "Si", "Si", "Si", "Si", "Si", "Si", "Si", "Si", "Si", "Si", "Si", "Si", "Si", "Si", "Si", "Si", "Si", "Si", "Si", "Si", "Si", "Si", "Si", "Si", "Si", "Si", "Si", "Si", "Si", "Si", "Si", "Si", "Si", "Si", "Si", "Si", "Si", "Si", "Si", "Si", "Si", "Si", "Si", "Si", "Si", "Si", "Si", "Si", "Si", "Si", "Si", "Si", "Si", "Si", "Si", "Si", "Si", "Si", "Si", "Si", "Si", "Si", "Si", "Si", "Si", "Si", "Si", "Si", "Si", "Si", "Si", "Si", "Si", "Si", "Si", "Si", "Si", "Si", "Si", "Si", "Si", "Sb", "Sb", "Sb", "Sb", "Sc", "Sb", "Sc", "Sc", "Sb", "Sc", "Sc", "Sc", "Sc", "Sb", "Sc", "Sc", "Sc", "Sb", "Sc", "Sb", "Sb", "Sb", "Sb", "Sc", "Sc", "Sc", "Sc", "Sc", "Sc", "Sc", "Sb", "Sb", "Sb", "Sb", "Sb", "Sb"], "cartesian_positions_angstrom": [[-2.932, -2.515, -17.042], [-7.77, 2.059, -16.936], [-7.822, -6.95, -16.986], [-9.702, -3.384, -16.949], [-3.885, -5.259, -16.926], [-4.971, -7.927, -16.948], [-5.793, -1.543, -16.909], [-6.87, 4.794, -16.963], [-8.663, -0.696, -16.968], [-4.912, 1.204, -16.889], [-2.072, 0.221, -16.868], [-6.752, -4.257, -16.862], [-9.568, -3.325, -14.109], [-7.797, 2.228, -14.056], [-7.722, -6.89, -14.123], [-2.976, -2.76, -14.101], [-3.933, -5.461, -14.024], [-5.733, -1.504, -14.005], [-4.978, -8.182, -13.991], [-2.319, 0.071, -13.929], [-10.77, -5.912, -13.876], [-8.597, -0.539, -13.842], [-5.029, 1.323, -13.765], [-6.681, -4.231, -13.786], [-3.801, -1.208, -11.654], [-1.954, -2.652, -11.561], [-7.562, 3.936, -11.554], [-5.78, -2.667, -11.531], [-3.768, -6.621, -11.51], [-5.614, 2.596, -11.442], [-7.822, -1.439, -11.466], [-5.707, -7.95, -11.43], [-9.724, -2.783, -11.48], [-7.713, -6.739, -11.478], [-1.91, 1.304, -9.712], [-7.667, 5.39, -9.649], [-1.899, -4.049, -9.635], [-7.704, 0.008, -9.624], [-3.841, -0.038, -9.609], [-5.764, -4.047, -9.614], [-5.754, 1.276, -9.547], [-3.824, -5.371, -9.566], [-9.637, -4.086, -9.576], [-7.702, -5.398, -9.586], [-5.747, -8.178, -7.757], [-7.719, -1.363, -7.702], [-5.752, 2.729, -7.695], [-1.906, -2.714, -7.694], [-7.684, 4.069, -7.697], [-3.85, -6.777, -7.681], [-5.779, -2.688, -7.694], [-3.83, -1.369, -7.685], [-9.64, -2.723, -7.668], [-7.665, -6.803, -7.703], [-5.771, -4.074, -5.777], [-5.765, 1.359, -5.774], [-1.923, -4.085, -5.774], [-5.761, -9.511, -5.794], [-9.612, -4.085, -5.758], [-3.836, 0.003, -5.772], [-7.684, -5.446, -5.771], [0.004, 0.003, -5.775], [-3.853, -5.437, -5.757], [-7.694, 0.0, -5.775], [-3.846, -1.36, -3.846], [-7.693, -6.8, -3.846], [-7.693, 4.08, -3.846], [-3.846, -6.8, -3.846], [-7.693, -1.36, -3.846], [-5.77, -8.159, -3.846], [-5.77, -2.72, -3.846], [-9.616, -2.72, -3.846], [-1.923, -2.72, -3.846], [-5.77, 2.72, -3.846], [-5.77, -9.519, -1.923], [-5.77, -4.08, -1.923], [-9.616, -4.08, -1.923], [-1.923, -4.08, -1.923], [-5.77, 1.36, -1.923], [-3.846, -5.44, -1.923], [-3.846, 0.0, -1.923], [-7.693, 0.0, -1.923], [0.0, 0.0, -1.923], [-7.693, -5.44, -1.923], [-3.846, -6.8, 0.0], [-3.846, -1.36, 0.0], [-7.693, -1.36, 0.0], [-7.693, 4.08, 0.0], [-7.693, -6.8, 0.0], [-1.923, -2.72, 0.0], [-5.77, -8.159, 0.0], [-5.77, 2.72, 0.0], [-9.616, -2.72, 0.0], [-5.77, -2.72, 0.0], [-1.923, -4.08, 1.923], [-5.77, -9.519, 1.923], [-5.77, 1.36, 1.923], [-9.616, -4.08, 1.923], [-5.77, -4.08, 1.923], [0.0, 0.0, 1.923], [-3.846, -5.44, 1.923], [-7.693, -5.44, 1.923], [-7.693, 0.0, 1.923], [-3.846, 0.0, 1.923], [-7.693, 4.08, 3.846], [-3.846, -6.8, 3.846], [-7.693, -6.8, 3.846], [-7.693, -1.36, 3.846], [-3.846, -1.36, 3.846], [-9.616, -2.72, 3.846], [-1.923, -2.72, 3.846], [-5.77, -2.72, 3.846], [-5.77, 2.72, 3.846], [-5.77, -8.159, 3.846], [-9.617, -4.088, 5.757], [-1.928, -4.088, 5.773], [-5.776, -4.076, 5.776], [-5.77, 1.357, 5.774], [-5.766, -9.514, 5.795], [-7.699, -0.002, 5.775], [-0.001, -0.0, 5.777], [-3.842, -0.0, 5.773], [-7.689, -5.449, 5.771], [-3.858, -5.441, 5.759], [-7.673, -6.81, 7.7], [-3.837, -1.374, 7.687], [-9.648, -2.729, 7.668], [-5.786, -2.694, 7.695], [-3.858, -6.784, 7.682], [-7.692, 4.062, 7.698], [-5.76, 2.722, 7.698], [-1.914, -2.72, 7.693], [-7.726, -1.369, 7.7], [-5.756, -8.186, 7.761], [-7.714, -5.407, 9.582], [-3.833, -5.381, 9.567], [-9.649, -4.095, 9.573], [-5.764, 1.268, 9.552], [-5.774, -4.059, 9.611], [-3.854, -0.051, 9.618], [-7.716, 0.001, 9.622], [-1.91, -4.056, 9.632], [-7.68, 5.381, 9.651], [-1.924, 1.296, 9.719], [-7.726, -6.748, 11.473], [-9.74, -2.796, 11.479], [-5.718, -7.958, 11.439], [-7.836, -1.455, 11.457], [-5.628, 2.586, 11.451], [-3.779, -6.628, 11.514], [-5.801, -2.688, 11.536], [-7.577, 3.926, 11.554], [-1.961, -2.672, 11.567], [-3.815, -1.235, 11.661], [-6.681, -4.243, 13.771], [-5.042, 1.312, 13.776], [-8.606, -0.55, 13.826], [-10.78, -5.926, 13.878], [-2.335, 0.053, 13.932], [-4.989, -8.204, 14.001], [-5.736, -1.509, 14.014], [-3.944, -5.486, 14.038], [-2.991, -2.78, 14.113], [-7.725, -6.909, 14.111], [-7.816, 2.219, 14.053], [-9.581, -3.342, 14.108], [-6.749, -4.269, 16.863], [-2.097, 0.212, 16.867], [-4.935, 1.202, 16.926], [-8.685, -0.723, 16.9], [-6.896, 4.768, 16.954], [-5.812, -1.548, 16.914], [-4.976, -7.945, 16.979], [-3.898, -5.272, 16.94], [-9.712, -3.416, 16.953], [-7.831, -6.957, 16.967], [-7.797, 2.036, 16.942], [-2.962, -2.523, 17.052], [-3.937, -5.234, 19.887], [-9.724, -3.424, 19.879], [-7.793, -7.011, 19.864], [-2.044, 0.241, 19.821], [-7.816, 2.035, 19.897], [-5.855, -1.588, 19.841], [-6.858, 4.748, 19.86], [-4.928, 1.149, 19.855], [-2.987, -2.497, 19.928], [-8.744, -0.702, 19.806], [-6.814, -4.302, 19.833], [-4.91, -7.936, 19.906]]}}, {"contact_face": "(111)", "contact_strains_percent": [6.8, 4.6], "area_angstrom2": 83.7, "formula": "Sb17Sc21Si105", "electron_barrier_eV": 0.46, "hole_barrier_eV": 0.66, "interface_energy_J_per_m2": 1.24, "rough_electron_barriers_at_the_semiconductors_upper_and_lower_faces_from_the_field_in_its_middle_eV": [0.38, 0.54], "k_mesh": [4, 4, 1], "largest_force_eV_per_angstrom": 0.067, "relaxation_settled": true, "thickest_mixed_layer_angstrom": 2.8, "contact_atoms": 38, "contact_atoms_over_3.6_angstrom_from_the_semiconductors": 20, "structure_from_the_learned_potential": {"lattice_angstrom": [[-7.693, 0.0, 0.0], [-3.846, -10.879, 0.0], [-0.561, 3.06, 37.426]], "species": ["Sb", "Sb", "Si", "Sb", "Sb", "Sb", "Sc", "Sc", "Sc", "Sb", "Sc", "Sb", "Sc", "Si", "Si", "Si", "Si", "Si", "Si", "Si", "Si", "Si", "Si", "Si", "Si", "Si", "Si", "Si", "Si", "Si", "Si", "Si", "Si", "Si", "Si", "Si", "Si", "Si", "Si", "Si", "Si", "Si", "Si", "Si", "Si", "Si", "Si", "Si", "Si", "Si", "Si", "Si", "Si", "Si", "Si", "Si", "Si", "Si", "Si", "Si", "Si", "Si", "Si", "Si", "Si", "Si", "Si", "Si", "Si", "Si", "Si", "Si", "Si", "Si", "Si", "Si", "Si", "Si", "Si", "Si", "Si", "Si", "Si", "Si", "Si", "Si", "Si", "Si", "Si", "Si", "Si", "Si", "Si", "Si", "Si", "Si", "Si", "Si", "Si", "Si", "Si", "Si", "Si", "Si", "Si", "Si", "Si", "Si", "Si", "Si", "Si", "Si", "Si", "Si", "Si", "Si", "Si", "Sc", "Sc", "Sc", "Sc", "Sc", "Sc", "Sb", "Sb", "Sb", "Sb", "Sb", "Sc", "Sc", "Sc", "Sc", "Sc", "Sb", "Sb", "Sb", "Sb", "Sb", "Sc", "Sc", "Sc", "Sc", "Sc"], "cartesian_positions_angstrom": [[-4.56, -5.962, -18.568], [-2.003, -3.44, -15.94], [-5.288, -5.585, -16.001], [-5.969, -1.031, -15.43], [-9.775, -8.012, -15.296], [-5.94, -10.386, -15.239], [-3.149, -5.502, -14.19], [-3.606, -1.925, -14.018], [-7.824, -2.605, -13.841], [-7.837, -5.851, -13.747], [-7.778, -9.33, -13.319], [-5.451, -4.195, -13.221], [-3.755, -9.579, -13.36], [-3.784, -6.862, -11.776], [-1.995, -2.535, -11.714], [-7.756, -1.053, -11.624], [-3.844, -0.955, -11.572], [-5.678, -8.376, -11.605], [-5.77, -2.395, -11.388], [-9.659, -8.419, -11.495], [-7.675, -7.07, -11.482], [-1.956, -4.037, -9.819], [-3.838, -5.484, -9.786], [-5.746, -4.066, -9.681], [-7.706, -5.425, -9.731], [-7.688, 0.002, -9.526], [-5.729, -9.483, -9.542], [-7.658, -10.817, -9.49], [-9.611, -9.534, -9.472], [-1.92, -2.786, -7.764], [-3.836, -6.732, -7.744], [-7.694, -6.747, -7.731], [-5.761, -2.768, -7.693], [-7.694, -1.423, -7.676], [-5.755, -8.091, -7.672], [-3.829, -1.41, -7.673], [-9.621, -8.105, -7.642], [-9.614, -9.52, -5.761], [-5.765, -9.504, -5.777], [-5.764, -4.089, -5.755], [-1.921, -4.08, -5.785], [-7.693, -5.432, -5.773], [-3.841, -5.434, -5.776], [-3.837, -0.004, -5.773], [-0.004, -0.009, -5.778], [-7.693, -6.8, -3.846], [-3.846, -6.8, -3.846], [-3.846, -1.36, -3.846], [-7.693, -1.36, -3.846], [-5.77, -2.72, -3.846], [-1.923, -2.72, -3.846], [-5.77, -8.159, -3.846], [-9.616, -8.159, -3.846], [-5.77, -4.08, -1.923], [-1.923, -4.08, -1.923], [-5.77, -9.519, -1.923], [-9.616, -9.519, -1.923], [-3.846, 0.0, -1.923], [0.0, 0.0, -1.923], [-3.846, -5.44, -1.923], [-7.693, -5.44, -1.923], [-3.846, -1.36, 0.0], [-7.693, -1.36, 0.0], [-3.846, -6.8, 0.0], [-7.693, -6.8, 0.0], [-5.77, -8.159, 0.0], [-9.616, -8.159, 0.0], [-1.923, -2.72, 0.0], [-5.77, -2.72, 0.0], [-5.77, -9.519, 1.923], [-9.616, -9.519, 1.923], [-1.923, -4.08, 1.923], [-5.77, -4.08, 1.923], [-3.846, -5.44, 1.923], [-7.693, -5.44, 1.923], [0.0, 0.0, 1.923], [-3.846, 0.0, 1.923], [-3.846, -6.8, 3.846], [-7.693, -6.8, 3.846], [-7.693, -1.36, 3.846], [-3.846, -1.36, 3.846], [-1.923, -2.72, 3.846], [-5.77, -2.72, 3.846], [-9.616, -8.159, 3.846], [-5.77, -8.159, 3.846], [-1.924, -4.076, 5.777], [-5.775, -4.088, 5.775], [-9.621, -9.517, 5.781], [-5.771, -9.526, 5.762], [-0.002, -0.0, 5.771], [-3.853, 0.004, 5.765], [-7.701, -5.447, 5.776], [-3.846, -5.444, 5.769], [-3.866, -6.8, 7.698], [-3.867, -1.378, 7.666], [-7.681, -6.815, 7.703], [-1.924, -2.714, 7.708], [-7.688, -1.348, 7.701], [-5.786, -2.721, 7.702], [-9.621, -8.156, 7.719], [-5.773, -8.182, 7.687], [-3.885, -5.437, 9.615], [-1.934, -4.116, 9.603], [-7.67, -5.424, 9.602], [-3.845, -0.044, 9.611], [-5.775, -4.026, 9.659], [-7.713, -0.022, 9.66], [-5.793, -9.528, 9.625], [-9.621, -9.486, 9.688], [-3.73, -1.55, 11.434], [-3.931, -6.827, 11.498], [-7.806, -1.389, 11.609], [-7.63, -6.598, 11.623], [-1.867, -3.032, 11.696], [-9.581, -8.042, 11.64], [-5.846, -8.284, 11.607], [-5.848, -2.807, 11.715], [-9.531, -10.748, 12.217], [-1.983, 0.028, 13.102], [-7.658, -4.32, 13.575], [-7.705, -8.238, 13.72], [-3.933, -2.643, 13.86], [-3.721, -6.503, 14.08], [-4.852, 0.032, 15.002], [-1.385, -2.232, 15.184], [-5.29, -4.486, 15.497], [-8.925, -6.371, 15.46], [-5.027, -8.735, 15.13], [-6.552, -1.926, 16.537], [-10.154, -8.78, 16.861], [-2.4, 0.178, 16.735], [-2.635, -4.436, 17.192], [-6.37, -6.785, 17.052], [-3.82, -6.749, 18.649], [-7.744, -4.821, 18.701], [-2.564, -1.855, 18.667], [0.084, -0.0, 18.414], [-7.7, -8.901, 18.555], [-5.267, -0.136, 20.118], [-5.056, -8.927, 20.166], [-8.994, -6.901, 20.332], [-5.34, -5.127, 20.64], [-0.738, -2.877, 20.723]]}, "structure_relaxed_in_r2scan": {"lattice_angstrom": [[-7.693, 0.0, 0.0], [-3.846, -10.879, 0.0], [-0.599, 3.104, 37.449]], "species": ["Sb", "Sb", "Si", "Sb", "Sb", "Sb", "Sc", "Sc", "Sc", "Sb", "Sc", "Sb", "Sc", "Si", "Si", "Si", "Si", "Si", "Si", "Si", "Si", "Si", "Si", "Si", "Si", "Si", "Si", "Si", "Si", "Si", "Si", "Si", "Si", "Si", "Si", "Si", "Si", "Si", "Si", "Si", "Si", "Si", "Si", "Si", "Si", "Si", "Si", "Si", "Si", "Si", "Si", "Si", "Si", "Si", "Si", "Si", "Si", "Si", "Si", "Si", "Si", "Si", "Si", "Si", "Si", "Si", "Si", "Si", "Si", "Si", "Si", "Si", "Si", "Si", "Si", "Si", "Si", "Si", "Si", "Si", "Si", "Si", "Si", "Si", "Si", "Si", "Si", "Si", "Si", "Si", "Si", "Si", "Si", "Si", "Si", "Si", "Si", "Si", "Si", "Si", "Si", "Si", "Si", "Si", "Si", "Si", "Si", "Si", "Si", "Si", "Si", "Si", "Si", "Si", "Si", "Si", "Si", "Sc", "Sc", "Sc", "Sc", "Sc", "Sc", "Sb", "Sb", "Sb", "Sb", "Sb", "Sc", "Sc", "Sc", "Sc", "Sc", "Sb", "Sb", "Sb", "Sb", "Sb", "Sc", "Sc", "Sc", "Sc", "Sc"], "cartesian_positions_angstrom": [[-4.528, -6.025, -18.628], [-1.995, -3.421, -15.872], [-5.275, -5.704, -16.103], [-5.991, -1.041, -15.422], [-9.771, -8.036, -15.301], [-5.961, -10.375, -15.244], [-3.202, -5.527, -14.237], [-3.589, -1.901, -14.014], [-7.842, -2.639, -13.805], [-7.882, -5.935, -13.777], [-7.783, -9.32, -13.318], [-5.48, -4.154, -13.32], [-3.773, -9.587, -13.378], [-3.799, -6.873, -11.795], [-1.991, -2.5, -11.677], [-7.755, -1.032, -11.606], [-3.859, -0.942, -11.558], [-5.685, -8.368, -11.594], [-5.767, -2.402, -11.405], [-9.67, -8.426, -11.504], [-7.682, -7.065, -11.476], [-1.962, -4.028, -9.82], [-3.836, -5.488, -9.802], [-5.745, -4.06, -9.701], [-7.712, -5.415, -9.734], [-7.681, 0.012, -9.512], [-5.728, -9.481, -9.534], [-7.659, -10.811, -9.476], [-9.607, -9.523, -9.467], [-1.916, -2.793, -7.761], [-3.838, -6.724, -7.75], [-7.692, -6.735, -7.732], [-5.754, -2.779, -7.699], [-7.689, -1.429, -7.678], [-5.755, -8.088, -7.671], [-3.824, -1.416, -7.674], [-9.619, -8.094, -7.642], [-9.613, -9.516, -5.765], [-5.764, -9.504, -5.778], [-5.761, -4.087, -5.755], [-1.919, -4.08, -5.782], [-7.689, -5.429, -5.77], [-3.838, -5.433, -5.777], [-3.837, -0.006, -5.776], [-0.001, -0.01, -5.782], [-7.693, -6.8, -3.846], [-3.846, -6.8, -3.846], [-3.846, -1.36, -3.846], [-7.693, -1.36, -3.846], [-5.77, -2.72, -3.846], [-1.923, -2.72, -3.846], [-5.77, -8.159, -3.846], [-9.616, -8.159, -3.846], [-5.77, -4.08, -1.923], [-1.923, -4.08, -1.923], [-5.77, -9.519, -1.923], [-9.616, -9.519, -1.923], [-3.846, 0.0, -1.923], [0.0, 0.0, -1.923], [-3.846, -5.44, -1.923], [-7.693, -5.44, -1.923], [-3.846, -1.36, 0.0], [-7.693, -1.36, 0.0], [-3.846, -6.8, 0.0], [-7.693, -6.8, 0.0], [-5.77, -8.159, 0.0], [-9.616, -8.159, 0.0], [-1.923, -2.72, 0.0], [-5.77, -2.72, 0.0], [-5.77, -9.519, 1.923], [-9.616, -9.519, 1.923], [-1.923, -4.08, 1.923], [-5.77, -4.08, 1.923], [-3.846, -5.44, 1.923], [-7.693, -5.44, 1.923], [0.0, 0.0, 1.923], [-3.846, 0.0, 1.923], [-3.846, -6.8, 3.846], [-7.693, -6.8, 3.846], [-7.693, -1.36, 3.846], [-3.846, -1.36, 3.846], [-1.923, -2.72, 3.846], [-5.77, -2.72, 3.846], [-9.616, -8.159, 3.846], [-5.77, -8.159, 3.846], [-1.924, -4.074, 5.777], [-5.773, -4.088, 5.774], [-9.62, -9.517, 5.783], [-5.77, -9.524, 5.764], [-0.002, -0.001, 5.768], [-3.85, 0.003, 5.768], [-7.698, -5.447, 5.773], [-3.844, -5.447, 5.772], [-3.863, -6.798, 7.702], [-3.869, -1.372, 7.676], [-7.675, -6.808, 7.702], [-1.926, -2.714, 7.706], [-7.688, -1.348, 7.692], [-5.782, -2.725, 7.697], [-9.612, -8.152, 7.718], [-5.77, -8.185, 7.693], [-3.878, -5.434, 9.613], [-1.923, -4.11, 9.603], [-7.663, -5.426, 9.603], [-3.842, -0.033, 9.616], [-5.771, -4.023, 9.657], [-7.709, -0.023, 9.647], [-5.786, -9.521, 9.64], [-9.631, -9.463, 9.698], [-3.705, -1.554, 11.44], [-3.928, -6.798, 11.5], [-7.777, -1.358, 11.613], [-7.624, -6.594, 11.626], [-1.854, -3.032, 11.698], [-9.59, -8.042, 11.675], [-5.844, -8.269, 11.621], [-5.81, -2.825, 11.717], [-9.48, -10.727, 12.194], [-1.973, 0.086, 13.14], [-7.64, -4.348, 13.597], [-7.702, -8.245, 13.744], [-3.908, -2.608, 13.884], [-3.71, -6.515, 14.082], [-4.863, 0.046, 15.002], [-1.366, -2.227, 15.143], [-5.277, -4.484, 15.465], [-8.926, -6.362, 15.456], [-5.046, -8.717, 15.188], [-6.556, -1.91, 16.537], [-10.142, -8.75, 16.907], [-2.427, 0.141, 16.75], [-2.654, -4.415, 17.208], [-6.393, -6.766, 17.054], [-3.828, -6.771, 18.643], [-7.785, -4.822, 18.718], [-2.577, -1.88, 18.657], [0.099, 0.005, 18.421], [-7.696, -8.89, 18.57], [-5.203, -0.189, 20.119], [-5.088, -8.944, 20.183], [-9.026, -6.915, 20.343], [-5.368, -5.165, 20.584], [-0.809, -2.868, 20.756]]}}], "notes_on_the_results": {"notes": ["in 1 of its 3 cells the two crystals have mixed, so the interface isn't abrupt: the barrier there is that of the mixed layer found, and not of the contact's own crystal and face, and the interface energy includes the heat of that reaction, as far as this thin cell and short search let it go", "the search could add or remove atoms at the chemical potentials given, as if from a reservoir, and the interface energy includes what that gained; had the two crystals been their only source, with pure elements left over, the same cells would give 1.38 J/m², or less if those elements reacted in turn"]}, "run_times": ["structure search with the learned potential PET-MAD, 3 runs (143 to 190 atoms): 589 to 766 s each on 16 vCPUs (AMD EPYC).", "r²SCAN relaxation in our DFT code, 3 runs (143 to 190 atoms): 96 to 427 s each on 16 vCPUs (AMD EPYC, Intel Xeon).", "r²SCAN single point in our DFT code (157 atoms): 1,749 s on 16 vCPUs (Intel Xeon).", "r²SCAN single point in our DFT code, 2 runs (143 to 190 atoms): 162 to 220 s each on 16 vCPUs (AMD EPYC, Intel Xeon)."]}